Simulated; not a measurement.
{"formula": "TlCoCrF6", "space_group": "Cm", "property": "band gap", "method": {"name": "HSE06, without phonons or spin–orbit coupling, but for the values that name the coupling", "program": "dft", "known_error": "In our tests on 44 magnetic insulators of 3d metals, HSE06 missed the measured gap, mostly an edge of absorption, by 0.7 eV on average, and was usually too wide."}, "notes": ["The least direct gap is taken within one spin.", "HSE06's band edges were sought on its k-mesh, at points where the ground state's bands lie at or near their edges, and where its own levels pointed to a narrower gap. So a place that symmetry doesn't fix is usually taken from those bands, and is only rough.", "Excitations within a partly filled d shell can absorb light far below this gap.", "That is with the moments along c, and is only an estimate, since a magnet's band edges may be other states in the two methods.", "Coordinates of k are in the reciprocal axes of the conventional cell.", "The remaining notes are on the crystal's structure and ground state.", "r²SCAN+U can choose the wrong magnetic order, or give one to a crystal that really has none.", "With a U, an order of the d orbitals can distort a crystal far more than it really does."], "caution": "The crystal's structure or ground state is in some doubt; see the notes after the results.", "structure": {"cell": {"a": 12.681, "b": 7.318, "c": 7.312, "beta": 125.04}, "sites": [["Tl", "2a", 0, 0, 0], ["Tl", "2a", 0.1884, 0, 0.6877], ["Co", "4b", 0.343, 0.2496, 0.4388], ["Cr", "2a", 0.5928, 0, 0.4441], ["Cr", "2a", 0.5934, 0, 0.9446], ["F", "2a", 0.2613, 0, 0.3819], ["F", "2a", 0.534, 0, 0.1355], ["F", "2a", 0.6522, 0, 0.7532], ["F", "2a", 0.9243, 0, 0.537], ["F", "4b", 0.2119, 0.3103, 0.1133], ["F", "4b", 0.2175, 0.3155, 0.5204], ["F", "4b", 0.4685, 0.1842, 0.7714], ["F", "4b", 0.474, 0.19, 0.3751]], "relaxed_in": "r²SCAN+U (U = 2.3 eV on Co and 1 eV on Cr)", "starting_structure": "a calculated one from the Alexandria database"}, "values": {"band_gap_eV": 3.82, "gap_type": "indirect, but nearly direct", "valence_top_at": "zone-boundary point k = (0.5, 0.5, −0.5)", "conduction_bottom_at": "Γ", "least_direct_gap_eV": 3.85, "least_direct_gap_at": "near k = (0, 0.24, 0)", "band_gap_with_spin_orbit_eV": 3.82, "sizes_of_the_largest_moments_within_atomic_spheres_μB": {"Co": 2.65, "Cr": 2.41}}, "ground_state": {"method": "r²SCAN+U", "program": "dft", "energy_above_hull_meV_per_atom": 6, "band_gap_eV": 2.74, "band_gap_with_spin_orbit_eV": 2.74, "magnetic_order": "ferrimagnetic", "kind_of_order_is_decided_in_this_method": false}, "notes_on_the_results": {"notes": ["Both edges belong to the spin of the negative moments.", "Spin–orbit coupling doesn't change the gap in r²SCAN+U on this structure, and so is taken not to change HSE06's.", "The remaining notes are on the crystal's structure and ground state.", "The crystal's structure is within 0.1 Å of space group Ima2.", "The crystal's relaxation began in space group Imma with 18 atoms in the primitive cell, and didn't keep that symmetry.", "The magnetic order is undecided, since the lowest states are too close to rank with confidence.", "The gap depends on the order: in r²SCAN+U and on the same k-points, another state, with a net moment of 3.0 μB per formula unit, has a gap that is 0.41 eV wider."]}, "run_times": {"this_property": ["HSE06 single point with band energies (18 atoms, 3×3×3 k-mesh, bands at 7 k-points, spin-polarised): 68 s on 16 vCPUs (AMD EPYC)."]}}